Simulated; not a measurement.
{"formula": "NaCrF6", "space_group": "P-1", "property": "refractive index and optical absorption", "method": {"name": "r²SCAN+U by independent particles, moved to HSE06's gap, without excitons, local fields, phonons or spin–orbit coupling", "program": "dft", "known_error": "We have no test on magnets, and in our tests on 54 other crystals with direct gaps over 1.2 eV, it missed the refractive index measured below the gap by 3% on average."}, "notes": ["The onsets share the error of HSE06's gap. In our tests on 44 magnetic insulators of 3d metals, HSE06 missed the measured gap, mostly an edge of absorption, by 0.7 eV on average, and was usually too wide.", "Coordinates of k are in the reciprocal axes of the conventional cell.", "The remaining notes are on the crystal's structure and ground state.", "The crystal's structure is within 0.1 Å of space group R-3.", "In our tests on five chlorides and bromides, the gap in r²SCAN with a U was up to 1.5 eV too narrow. We have tested no fluoride, whose gap may be several eV too narrow.", "r²SCAN+U can choose the wrong magnetic order, or give one to a crystal that really has none.", "With a U, an order of the d orbitals can distort a crystal far more than it really does."], "caution": "Some of these results are doubtful; see the notes after them.", "values": {"refractive_index_at_long_wavelengths": 1.65, "electronic_permittivity": 2.74, "refractive_index_at_589_nm": 1.71, "refractive_index_at_589_nm_by_polarisation": {"at 32° from c": 1.69, "at 55° from a": 1.71, "at 29° from b": 1.72}, "birefringence_at_long_wavelengths": 0.026, "birefringence_at_589_nm": 0.034, "abbe_number": 14, "onset_of_direct_absorption_at_1_per_μm_eV": 2.92, "onset_above_band_gap_eV": 0.11, "onset_of_direct_absorption_at_10_per_μm_eV": 4.58, "direct_absorption_at_589_nm_per_μm": 0, "efficiency_of_an_ideal_solar_cell_0.5_μm_thick_by_direct_absorption_percent": 2.9}, "structure": {"cell": {"a": 5.116, "b": 5.12, "c": 5.598, "alpha": 90.25, "beta": 116.97, "gamma": 119.28}, "sites": [["Na", "1a", 0, 0, 0], ["Cr", "1g", 0, 0.5, 0.5], ["F", "2i", 0.1347, 0.2845, 0.7109], ["F", "2i", 0.1355, 0.4221, 0.2817], ["F", "2i", 0.4242, 0.8393, 0.7172]], "relaxed_in": "r²SCAN+U (U = 1 eV on Cr)", "starting_structure": "a calculated one from the Materials Project"}, "ground_state": {"method": "r²SCAN+U", "program": "dft", "energy_above_hull_meV_per_atom": 0, "magnetic_order": "ferromagnetic", "kind_of_order_is_decided_in_this_method": false}, "notes_on_the_results": {"notes": ["Every transition is moved up by 1.96 eV, which makes the least direct gap 2.83 eV, as in HSE06. The band gap in HSE06 is 2.81 eV, and without phonons nothing is absorbed between the two.", "The transition across r²SCAN+U's least direct gap, at the zone-boundary point k = (0, 0.5, 0), is forbidden or nearly so: its Kane energy 2|p|²/m is under 0.01 eV. No transition at that point up to 3.0 eV higher has a mean Kane energy of 1 eV.", "The polarisations' onsets lie close together: their spread, from where one reaches 1 per μm to where all do, is 0.03 eV.", "Up to 10 eV, the mean ε₂, smoothed by 0.1 eV, has 6 peaks, of which the lowest in energy and the most prominent are 0.45 at 3.0 eV, 3.8 at 5.1 eV, 2.8 at 8.6 eV and 3.0 at 9.4 eV.", "Sunlight (AM1.5G) offers 3.0 mA/cm² above the band gap of 2.81 eV, of which a film 500 nm thick on a mirror, with no reflection at its front, absorbs 1.3. With only the radiative loss of a perfect absorber with that gap, a film's efficiency would be 2.9%. That is as uncertain as the absorption near the edge.", "The shift exceeds the gap that it corrects, so the strength of the absorption near the edge is uncertain. Where that absorption is strong, the index is uncertain too, even at long wavelengths. In a magnet one shift for all transitions is crude, and those within an ion's own shell, which colour many such crystals, are missing.", "The remaining notes are on the crystal's structure and ground state.", "The crystal's relaxation began in space group R-3 with 8 atoms in the primitive cell, and didn't keep that symmetry.", "The magnetic order is undecided, since the lowest states are too close to rank with confidence."]}, "run_times": {"this_property": ["HSE06 single point with band energies (8 atoms, 4×4×4 k-mesh, bands at 2 k-points, spin-polarised): 27 s on 16 vCPUs (Intel Xeon).", "r²SCAN+U single point with independent-particle optics (8 atoms, 384 k-points, 192-point k-mesh for the optics, 63 bands, k·p interpolation between the k-points, spin-polarised): 55 s on 16 vCPUs (Intel Xeon).", "r²SCAN+U single point with independent-particle optics (8 atoms, 384 k-points, 1 k-point for the optics, 16 empty bands, spin-polarised): 48 s on 16 vCPUs (Intel Xeon).", "Together these used 35 vCPU-minutes."]}}